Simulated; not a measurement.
{"series": "Ions by the loss of Me from GeMe₃₋ₙClₙ, in the gas", "what_changes": "the number of Me ligands that Cl replaces, n", "about": "These values are gathered from the members' own records, and the series may have further members that aren't given here. A pair of members is compared in the methods that have both. The methods disagree on it if two put it in opposite orders, each by more than any stated margin, and it's otherwise too close to tell if one is within that margin. Signs are counted likewise. A percentage is null where the mean size is within the margin. Agreement between methods doesn't show that they're right.", "quantities": [{"quantity": "the threshold at 0 K of dissociative attachment, with the electron on what is lost, in eV", "methods_and_checks": ["A threshold is the least energy that an electron has to bring for the parts at rest, with no barrier or resonance calculated, and a negative one means that the step gives out energy. Single points in PySCF, in a triple-zeta basis with diffuse functions (quadruple zeta for CCSD(T)), on ωB97X-D3(BJ) structures, with a shared spin–orbit shift and, unless the value is vertical, zero-point energy. A member may never have been made. Each ion has the lowest form that any start reached. Other isomers weren't searched for, and may lie lower. Thresholds of attachment aren't checked against measurements."], "members": [{"member": "e⁻ + GeMe3 → GeMe2 + CH3⁻", "note": "GeMe2 keeps 1 imaginary mode, of up to 65i cm⁻¹, which pushing the atoms that way didn't remove.", "ωB97M-V": 1.95, "PBE0-D3(BJ)": 2.2, "r²SCAN-D4": 2.19, "B2GP-PLYP-D3(BJ)": 2.1, "CCSD(T)": 2.0}, {"member": "e⁻ + GeMe2Cl → GeMeCl + CH3⁻", "ωB97M-V": 1.61, "PBE0-D3(BJ)": 1.84, "r²SCAN-D4": 1.83, "B2GP-PLYP-D3(BJ)": 1.75, "CCSD(T)": 1.65}, {"member": "e⁻ + GeMeCl2 → GeCl2 + CH3⁻", "ωB97M-V": 1.16, "PBE0-D3(BJ)": 1.39, "r²SCAN-D4": 1.37, "B2GP-PLYP-D3(BJ)": 1.29, "CCSD(T)": 1.2}], "agreement": {"margin": 0.05, "all methods": {"on_each_member's_sign": {"agree": 3, "disagree": 0}, "on_each_pair's_order": {"agree": 3, "disagree": 0}}, "PBE0-D3(BJ) against ωB97M-V": {"on_each_member's_sign": {"agree": 3, "disagree": 0}, "on_each_pair's_order": {"agree": 3, "disagree": 0}, "mean_difference": 0.237, "mean_absolute_difference_as_percent_of_the_mean_size": 15.0, "mean_absolute_difference_in_changes_between_members_as_percent_of_their_mean_size": 2.5}, "r²SCAN-D4 against ωB97M-V": {"on_each_member's_sign": {"agree": 3, "disagree": 0}, "on_each_pair's_order": {"agree": 3, "disagree": 0}, "mean_difference": 0.223, "mean_absolute_difference_as_percent_of_the_mean_size": 14.2, "mean_absolute_difference_in_changes_between_members_as_percent_of_their_mean_size": 3.8}, "B2GP-PLYP-D3(BJ) against ωB97M-V": {"on_each_member's_sign": {"agree": 3, "disagree": 0}, "on_each_pair's_order": {"agree": 3, "disagree": 0}, "mean_difference": 0.14, "mean_absolute_difference_as_percent_of_the_mean_size": 8.9, "mean_absolute_difference_in_changes_between_members_as_percent_of_their_mean_size": 2.5}, "CCSD(T) against ωB97M-V": {"on_each_member's_sign": {"agree": 3, "disagree": 0}, "on_each_pair's_order": {"agree": 3, "disagree": 0}, "mean_difference": 0.0433, "mean_absolute_difference_as_percent_of_the_mean_size": 2.8, "mean_absolute_difference_in_changes_between_members_as_percent_of_their_mean_size": 1.3}}}, {"quantity": "the threshold at 0 K of dissociative ionisation, in eV", "methods_and_checks": ["A threshold is the least energy that an electron has to bring for the parts at rest, with no barrier or resonance calculated, and a negative one means that the step gives out energy. Single points in PySCF, in a triple-zeta basis with diffuse functions (quadruple zeta for CCSD(T)), on ωB97X-D3(BJ) structures, with a shared spin–orbit shift and, unless the value is vertical, zero-point energy. A member may never have been made. Each ion has the lowest form that any start reached. Other isomers weren't searched for, and may lie lower. The check that follows covers only the members that are marked as within it. On 16 measured thresholds of dissociative ionisation (of halomethanes, three hydrides and three carbonyls), ωB97M-V is off by a mean of 0.25 eV (2.1%), which passes the limit of 3% that was set beforehand, as do its trends."], "members": [{"member": "e⁻ + GeMe3 → GeMe2⁺ + CH3 + 2 e⁻", "ωB97M-V": 9.85, "PBE0-D3(BJ)": 9.86, "r²SCAN-D4": 9.78, "B2GP-PLYP-D3(BJ)": 9.85, "CCSD(T)": 10.01}, {"member": "e⁻ + GeMe2Cl → GeMeCl⁺ + CH3 + 2 e⁻", "ωB97M-V": 10.44, "PBE0-D3(BJ)": 10.44, "r²SCAN-D4": 10.33, "B2GP-PLYP-D3(BJ)": 10.44, "CCSD(T)": 10.56}, {"member": "e⁻ + GeMeCl2 → GeCl2⁺ + CH3 + 2 e⁻", "ωB97M-V": 11.34, "PBE0-D3(BJ)": 11.34, "r²SCAN-D4": 11.23, "B2GP-PLYP-D3(BJ)": 11.32, "CCSD(T)": 11.41}], "agreement": {"margin": 0.05, "all methods": {"on_each_member's_sign": {"agree": 3, "disagree": 0}, "on_each_pair's_order": {"agree": 3, "disagree": 0}}, "PBE0-D3(BJ) against ωB97M-V": {"on_each_member's_sign": {"agree": 3, "disagree": 0}, "on_each_pair's_order": {"agree": 3, "disagree": 0}, "mean_difference": 0.00333, "mean_absolute_difference_as_percent_of_the_mean_size": 0.0, "mean_absolute_difference_in_changes_between_members_as_percent_of_their_mean_size": 0.7}, "r²SCAN-D4 against ωB97M-V": {"on_each_member's_sign": {"agree": 3, "disagree": 0}, "on_each_pair's_order": {"agree": 3, "disagree": 0}, "mean_difference": -0.0967, "mean_absolute_difference_as_percent_of_the_mean_size": 0.9, "mean_absolute_difference_in_changes_between_members_as_percent_of_their_mean_size": 2.7}, "B2GP-PLYP-D3(BJ) against ωB97M-V": {"on_each_member's_sign": {"agree": 3, "disagree": 0}, "on_each_pair's_order": {"agree": 3, "disagree": 0}, "mean_difference": -0.00667, "mean_absolute_difference_as_percent_of_the_mean_size": 0.1, "mean_absolute_difference_in_changes_between_members_as_percent_of_their_mean_size": 1.3}, "CCSD(T) against ωB97M-V": {"on_each_member's_sign": {"agree": 3, "disagree": 0}, "on_each_pair's_order": {"agree": 3, "disagree": 0}, "mean_difference": 0.117, "mean_absolute_difference_as_percent_of_the_mean_size": 1.1, "mean_absolute_difference_in_changes_between_members_as_percent_of_their_mean_size": 6.0}}}, {"quantity": "the threshold at 0 K of dissociative attachment, with the electron on what remains, in eV", "methods_and_checks": ["A threshold is the least energy that an electron has to bring for the parts at rest, with no barrier or resonance calculated, and a negative one means that the step gives out energy. Single points in PySCF, in a triple-zeta basis with diffuse functions (quadruple zeta for CCSD(T)), on ωB97X-D3(BJ) structures, with a shared spin–orbit shift and, unless the value is vertical, zero-point energy. A member may never have been made. Each ion has the lowest form that any start reached. Other isomers weren't searched for, and may lie lower. Thresholds of attachment aren't checked against measurements."], "members": [{"member": "e⁻ + GeMe3 → GeMe2⁻ + CH3", "ωB97M-V": 1.54, "PBE0-D3(BJ)": 1.55, "r²SCAN-D4": 1.37, "B2GP-PLYP-D3(BJ)": 1.55, "CCSD(T)": 1.52}, {"member": "e⁻ + GeMe2Cl → GeMeCl⁻ + CH3", "ωB97M-V": 0.69, "PBE0-D3(BJ)": 0.72, "r²SCAN-D4": 0.57, "B2GP-PLYP-D3(BJ)": 0.71, "CCSD(T)": 0.69}, {"member": "e⁻ + GeMeCl2 → GeCl2⁻ + CH3", "ωB97M-V": -0.2, "PBE0-D3(BJ)": -0.17, "r²SCAN-D4": -0.29, "B2GP-PLYP-D3(BJ)": -0.18, "CCSD(T)": -0.19}], "agreement": {"margin": 0.05, "all methods": {"on_each_member's_sign": {"agree": 3, "disagree": 0}, "on_each_pair's_order": {"agree": 3, "disagree": 0}}, "PBE0-D3(BJ) against ωB97M-V": {"on_each_member's_sign": {"agree": 3, "disagree": 0}, "on_each_pair's_order": {"agree": 3, "disagree": 0}, "mean_difference": 0.0233, "mean_absolute_difference_as_percent_of_the_mean_size": 2.9, "mean_absolute_difference_in_changes_between_members_as_percent_of_their_mean_size": 1.1}, "r²SCAN-D4 against ωB97M-V": {"on_each_member's_sign": {"agree": 3, "disagree": 0}, "on_each_pair's_order": {"agree": 3, "disagree": 0}, "mean_difference": -0.127, "mean_absolute_difference_as_percent_of_the_mean_size": 15.6, "mean_absolute_difference_in_changes_between_members_as_percent_of_their_mean_size": 4.6}, "B2GP-PLYP-D3(BJ) against ωB97M-V": {"on_each_member's_sign": {"agree": 3, "disagree": 0}, "on_each_pair's_order": {"agree": 3, "disagree": 0}, "mean_difference": 0.0167, "mean_absolute_difference_as_percent_of_the_mean_size": 2.1, "mean_absolute_difference_in_changes_between_members_as_percent_of_their_mean_size": 0.6}, "CCSD(T) against ωB97M-V": {"on_each_member's_sign": {"agree": 3, "disagree": 0}, "on_each_pair's_order": {"agree": 3, "disagree": 0}, "mean_difference": -0.00333, "mean_absolute_difference_as_percent_of_the_mean_size": 1.2, "mean_absolute_difference_in_changes_between_members_as_percent_of_their_mean_size": 1.7}}}]}